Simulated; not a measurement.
{"formula": "Mg3ZnS4", "space_group": "P-43m", "property": "point defect", "of": {"defect": "Al on Mg's site"}, "method": {"name": "HSE06 supercell at one k-point, with the atoms held where r²SCAN left them after a search in PBEsol, and corrected for its size", "program": "VASP 6.6.1, with our DFT code for the band gap and the permittivities, and pydefect 0.10.1 for the correction"}, "notes": ["Only the nearest neighbours are listed, so longer bonds may be left out.", "The remaining notes are on the crystal's structure and ground state.", "The gap in r²SCAN is typically 20 to 30% too narrow, by our tests."], "caution": "Some of these results are doubtful; see the notes after them.", "structure": {"cell": {"a": 5.594}, "sites": [["Mg", "3c", 0, 0.5, 0.5], ["Zn", "1a", 0, 0, 0], ["S", "4e", 0.2437, 0.2437, 0.2437]], "relaxed_in": "r²SCAN", "starting_structure": "a calculated one from the Alexandria database"}, "values": {"host_band_gap_eV": 4.1, "stable_charges": [1, 0], "transition_levels": [{"charges": "+1/0", "above_valence_band_eV": 4.02, "below_conduction_band_eV": 0.08, "kind": "shallow donor"}]}, "ground_state": {"method": "r²SCAN", "program": "our DFT code", "energy_above_hull_meV_per_atom": 35, "magnetic_order": "none"}, "notes_on_the_results": {"notes": ["Charges from +1 to −3 were calculated, in a supercell of 48 atoms whose images lie 9.7 Å apart. There, at one mean-value k-point, away from Γ, VASP relaxed 18 defect structures with PBEsol, and then, with r²SCAN, the best at each charge that the defect held. A relaxation stops, often at its first step in the second functional, once it is predicted to gain under 4 meV more in the first or 8 meV in the second, and that gain is counted. One that runs out of steps may have up to 50 meV left. The size correction (after Kumagai and Oba) uses a static permittivity of 6.8.", "VASP then ran HSE06 on three of the defect's structures and on the perfect cell, with the atoms held. Those are the states that were stable in r²SCAN or might become so, and the hybrid hasn't tested any other charge. The valence-band top is the perfect cell's highest level, moved by r²SCAN's step from its k-point to the true top, and the gap of 4.1 eV is HSE06's by our DFT code.", "As the Fermi level rises through the gap, the defect's charge goes from +1 to 0. (+1/0) is shallow: no deeper state of its electron was found, and a hydrogen-like model with a calculated band mass of 0.27 free-electron masses binds it by roughly 0.078 eV. No negative state was found to be stable in the gap (though the crossing (+1/−1) lies only 0.04 eV inside the conduction band).", "Counting from the valence-band top, the study from r²SCAN's energies, in the same gap, has (+1/0) shallow, about 0.078 eV from the conduction-band bottom by a hydrogen-like model.", "At a charge of +1, it has 4 S at 2.29 Å, where Mg had 4 S at 2.44 Å.", "At a charge of −3 at least one starting structure didn't settle, or rearranged the whole cell, and is left out.", "A shallow level's depth isn't the hybrid's own, since the model takes its mass and permittivity from the study in r²SCAN. HSE06 often makes so wide a gap too narrow, by a few tenths of an eV or, in the widest, by over 2 eV, so levels may lie further from one edge or both than is given, and one just inside the true gap may be missed."], "on_the_method": {"known_error": "Twenty donors' levels were 0.13 eV from measured ones on average, but the eight deeper than 0.1 eV were 0.3 off and the worst 1.2."}}, "run_times": {"this_property": ["Our DFT code, r²SCAN single point (8 atoms, 54 k-points): 2 s on 4 vCPUs (AMD EPYC 9R45).", "Our DFT code, HSE06 single point (8 atoms, 32 k-points): 11 s on 16 vCPUs (AMD EPYC).", "Our DFT code, r²SCAN single point with band energies (8 atoms, 108 k-points, bands at 4 k-points): 6 s on 4 vCPUs (AMD EPYC).", "Our DFT code, r²SCAN DFPT Γ-point phonons, permittivity and Born charges with their ground state (8 atoms, 54 k-points, further k-points of its own for the field's response): 38 s on 4 vCPUs (AMD EPYC).", "pydefect, finite-size charge corrections, 27 runs: 2 to 3 s each on 4 vCPUs (AMD EPYC), summing to 63 s.", "Its runs, timed or not, include those on the perfect crystal, and the semilocal search for the defect's structures."]}}